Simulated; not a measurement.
{"material": "amorphous Sb₃₂Te₆₂Se₆", "family": "selector and phase-change alloys", "design": {"base": "Te", "second": "Se", "second_percent": 6, "third": "Sb", "third_percent": 32, "fourth": null, "fourth_percent": 0}, "nominal_atomic_percent": {"Sb": 32.0, "Se": 6.0, "Te": 62.0}, "method": "One cell of this glass, which learned potentials quenched from the melt and DFT then relaxed. One cell's values scatter about the glass's. The melts were cooled under a load, which was chosen to bring six trial glasses near their measured densities. So fast a quench leaves more disorder than a real glass has, and the composition may really crystallise or unmix. The cells were relaxed in r²SCAN+rVV10 at one k-point, without spin, first by VASP and then more tightly by our DFT code, which moved this cell's atoms by up to 0.41 Å. The density, the neighbours, the spectrum and HSE06's levels are our DFT code's, of the cells as it left them. The moduli, the formation energy and any dielectric constant are VASP's, of the cells as VASP had left them. A cell counts as relaxed if no force is over 0.15 eV/Å. A learned potential proposes how the ions follow a strain or a field, and directions in which it slides are pinned. That can leave one cell's modulus a fifth too high. The moduli are Voigt's averages, an upper bound. Neighbours are counted within 0.4 Å of the sum of their covalent radii but not across four-membered rings, and their means are over the atoms. The mean bond length averages each kind of bond's median. The formation energy is from the elements' crystals and molecules, whose runs had their own cutoff and k-meshes, with no correction. The electrons' responses are plain r²SCAN's. The spectrum is our DFT code's, of independent electrons on a 2×2×2 mesh, with the empty bands raised by HSE06's shift. Tauc's line is fitted where α is 100,000 to 400,000 per cm. The index is at 1550 nm, from that spectrum alone. The index leaves out the defects' absorption, below the Tauc gap or under 0.25 eV in r²SCAN. From that cut up to the foot of the range of Tauc's fit, or to 0.2 eV above the cut if that is higher, ε₂ is capped by a curve of Tauc's form, (1 − cut/E)², which is scaled to meet the spectrum there, so that ε₂ falls to zero with no step. That shape is a choice. The cut, and the share of ε₂ that the cap keeps, are the whole glass's. A nearly gapless cell's index can be a fifth from the others'. In plain r²SCAN this cell's gap is 0.46 eV at Γ, but 0.38 eV on the spectrum's mesh, so a gap at Γ overstates its band gap.", "check_against_measurements": {"summary": "Against measurements on chalcogenide films and glasses, this method's mean error, and its root-mean-square error in a change, were: density 3% low and 4% (32 cases, and 1 with no value); Young's modulus 14% low and 20% (32 cases); index 7% high and 11% (18 cases); dielectric constant κ 4% high and 24% (8 cases, and 2 with no value); Tauc gap 22% low and 29% (27 cases). Over amorphous materials of all sorts, they were 1% high and 2% for 50 bond lengths, and 1% high and 13% for 53 coordination numbers. Between like materials the Tauc gap did no better than predicting no change. There were too few cases to judge dielectric constant κ. No formation energy or thermal conductivity was compared. The check didn't have the cap on the spectrum, or our DFT code's relaxation, spectra and levels, so the errors with those are untested.", "properties": {"density": {"bar": "met", "least_change_taken_as_resolved": "10%"}, "Young's modulus": {"bar": "missed, with an error in a change of 20%, against a bar of 13% and 44% for predicting no change", "least_change_taken_as_resolved": "22%"}, "refractive index": {"bar": "missed, with an error in a change of 11%, against a bar of 3.5% and 22% for predicting no change", "least_change_taken_as_resolved": "13%"}, "mean bond length": {"bar": "missed, with an error in a change of 2.7% among films, against a bar of 2% and 22% for predicting no change", "least_change_taken_as_resolved": "4%"}, "mean coordination number": {"bar": "missed, with an error in a change of 13% (15% among films), against a bar of 10% and 69% for predicting no change", "least_change_taken_as_resolved": "17%"}}, "failed": {"Tauc gap, between like materials": "an error in a change of 29%, against a bar of 9% and 24% for predicting no change"}}, "atoms_in_the_cell": {"Sb": 32, "Se": 6, "Te": 62}, "density_g_per_cm3": 5.827, "youngs_modulus_gpa": null, "mean_coordination": 2.64, "mean_bond_length_angstrom": 2.856, "formation_energy_ev_per_atom": -0.003, "refractive_index": 4.808, "tauc_gap_ev": 0.703, "bulk_modulus_gpa": null, "shear_modulus_gpa": null, "hse06_gap_between_levels_at_gamma_ev": 0.715, "failures": ["It gave no response to a field. As VASP had left it, its Born charges missed their sum rule by over 0.1 e an atom, as a stalled run's can, and it is left out."], "structure_from_the_learned_potential": {"cubic_cell_side_angstrom": 14.953, "positions_angstrom": {"Sb": [[14.222, 8.908, 12.511], [0.59, 2.907, 9.482], [10.825, 7.708, 6.341], [3.821, 9.397, 11.154], [3.485, 5.86, 8.91], [1.078, 12.119, 10.497], [4.115, 3.296, 1.896], [13.45, 14.786, 3.957], [7.114, 13.606, 13.478], [12.054, 11.137, 5.501], [2.926, 13.991, 7.08], [9.709, 8.051, 12.681], [14.606, 6.245, 7.229], [4.382, 9.787, 5.681], [6.524, 2.452, 11.779], [11.317, 3.524, 9.496], [5.202, 7.158, 2.778], [6.77, 12.818, 3.042], [2.804, 12.648, 3.244], [11.339, 14.872, 7.443], [6.384, 0.867, 5.441], [0.368, 9.471, 4.906], [14.271, 2.76, 0.685], [13.29, 5.712, 3.271], [8.916, 8.622, 2.204], [7.106, 6.914, 7.381], [7.618, 5.108, 14.882], [14.879, 13.906, 13.602], [10.064, 0.74, 12.087], [3.496, 14.951, 14.774], [6.9, 14.074, 8.938], [3.713, 6.804, 13.993]], "Se": [[9.103, 13.232, 11.868], [7.836, 13.778, 6.51], [2.335, 12.895, 12.631], [2.995, 6.373, 1.633], [4.633, 12.722, 5.11], [5.059, 0.851, 1.766]], "Te": [[8.07, 1.188, 2.778], [14.644, 1.654, 12.488], [10.849, 4.044, 12.274], [8.5, 6.495, 4.98], [0.338, 11.709, 1.004], [9.492, 10.623, 6.74], [1.066, 14.889, 1.347], [5.201, 6.917, 11.108], [5.889, 9.96, 8.195], [4.893, 0.995, 8.052], [13.723, 5.08, 10.002], [4.407, 6.876, 5.564], [12.916, 12.571, 7.972], [6.132, 4.454, 8.364], [9.146, 10.539, 0.069], [13.842, 5.488, 0.129], [0.886, 6.712, 4.547], [2.932, 3.823, 10.787], [6.524, 4.574, 2.82], [0.711, 6.341, 12.677], [1.974, 9.968, 7.19], [6.305, 10.635, 12.487], [12.599, 8.998, 14.8], [6.5, 7.682, 14.667], [1.372, 7.728, 10.175], [9.055, 13.054, 1.252], [14.942, 8.894, 1.319], [7.974, 1.537, 14.051], [8.192, 9.573, 10.76], [7.356, 10.229, 4.029], [13.432, 12.258, 11.629], [10.328, 6.231, 0.418], [10.891, 13.697, 4.63], [2.737, 9.782, 3.065], [4.925, 3.857, 13.97], [1.551, 4.059, 7.068], [9.668, 6.677, 8.797], [11.486, 8.937, 3.389], [0.204, 12.873, 5.213], [8.459, 5.409, 11.883], [0.986, 14.606, 9.175], [4.046, 2.96, 4.883], [8.654, 1.656, 9.775], [2.173, 0.904, 4.94], [12.691, 12.451, 1.678], [4.593, 12.22, 9.102], [13.367, 1.486, 6.354], [10.053, 2.033, 4.542], [8.072, 2.981, 6.391], [10.604, 11.458, 9.185], [2.202, 2.532, 13.8], [12.461, 0.928, 10.096], [5.123, 14.932, 11.733], [2.917, 9.567, 13.816], [4.875, 12.166, 1.031], [12.071, 14.349, 14.612], [12.265, 5.132, 6.018], [11.974, 8.057, 10.955], [11.504, 1.952, 1.112], [10.533, 4.399, 2.593], [14.822, 3.344, 3.416], [13.382, 9.084, 7.378]]}}, "structure_relaxed_by_dft": {"cubic_cell_side_angstrom": 15.183, "positions_angstrom": {"Sb": [[14.223, 9.01, 12.748], [0.288, 2.598, 8.816], [10.84, 7.682, 6.234], [4.133, 9.28, 11.414], [3.264, 5.876, 9.151], [1.648, 11.867, 10.718], [3.983, 3.195, 2.452], [13.851, 15.027, 3.831], [7.239, 13.814, 13.682], [11.925, 11.345, 5.608], [3.051, 14.239, 7.461], [10.017, 8.259, 12.609], [14.689, 6.55, 7.663], [4.278, 10.147, 5.706], [6.483, 2.284, 11.99], [11.264, 3.732, 9.467], [5.27, 7.12, 2.686], [6.938, 13.172, 3.286], [2.771, 12.979, 3.384], [11.555, 0.162, 7.749], [6.718, 1.044, 5.637], [0.19, 9.934, 4.873], [14.296, 3.468, 0.462], [13.726, 6.056, 3.399], [8.854, 8.91, 2.416], [6.838, 7.062, 7.07], [8.138, 5.233, 14.908], [0.471, 13.87, 13.507], [10.229, 0.528, 12.208], [4.447, 15.116, 0.168], [7.09, 14.267, 9.121], [3.935, 6.401, 14.273]], "Se": [[9.22, 13.281, 12.128], [8.083, 14.184, 6.621], [2.654, 12.382, 13.106], [3.006, 6.353, 1.673], [4.558, 13.073, 5.29], [5.017, 0.746, 2.543]], "Te": [[8.313, 1.328, 2.994], [13.692, 1.924, 12.476], [11.034, 3.886, 12.381], [8.475, 6.559, 4.865], [0.217, 12.285, 0.952], [9.488, 10.861, 7.007], [1.644, 0.133, 0.654], [5.233, 6.712, 11.186], [5.794, 10.071, 8.233], [5.094, 0.963, 8.276], [13.921, 4.716, 9.986], [4.375, 7.135, 5.642], [12.951, 12.87, 8.07], [6.354, 4.489, 8.202], [8.994, 10.84, 0.303], [14.602, 6.179, 15.108], [0.849, 7.146, 4.87], [2.681, 3.624, 10.752], [6.44, 4.55, 2.926], [1.308, 5.297, 12.812], [1.824, 10.432, 7.124], [6.576, 10.52, 12.378], [12.514, 9.71, 14.871], [6.617, 7.573, 14.987], [1.237, 7.641, 9.95], [9.154, 13.4, 1.427], [14.906, 9.493, 1.158], [7.911, 1.377, 14.285], [8.39, 9.525, 10.582], [7.472, 10.556, 4.286], [14.115, 11.695, 11.728], [10.52, 6.595, 0.425], [11.195, 14.505, 4.829], [2.55, 10.117, 3.062], [4.656, 3.015, 14.472], [1.222, 4.437, 6.906], [10.015, 6.147, 8.833], [11.499, 9.068, 3.594], [0.23, 13.24, 5.363], [8.784, 5.66, 12.073], [1.304, 14.553, 10.001], [4.099, 3.119, 5.317], [8.664, 1.582, 10.03], [2.026, 1.245, 5.702], [12.875, 13.103, 1.818], [4.683, 12.343, 9.327], [13.555, 1.776, 6.633], [10.473, 2.07, 4.573], [8.342, 3.161, 6.696], [10.793, 11.621, 9.404], [1.873, 2.853, 14.201], [12.663, 0.012, 10.601], [5.297, 14.913, 11.752], [3.061, 9.065, 14.011], [4.96, 12.379, 1.315], [12.929, 0.072, 14.531], [12.411, 5.294, 5.853], [12.257, 7.934, 10.996], [11.626, 2.491, 0.902], [10.886, 4.728, 2.497], [15.029, 3.567, 3.192], [13.323, 9.401, 7.161]]}}, "structure_as_vasp_had_left_it": {"cubic_cell_side_angstrom": 15.168, "positions_angstrom": {"Sb": [[14.209, 9.047, 12.661], [0.369, 2.76, 9.173], [10.874, 7.744, 6.258], [4.083, 9.284, 11.306], [3.286, 5.883, 9.079], [1.61, 11.928, 10.755], [4.024, 3.229, 2.363], [13.809, 15.108, 3.983], [7.21, 13.799, 13.646], [12.097, 11.403, 5.626], [3.044, 14.239, 7.452], [9.983, 8.255, 12.668], [14.765, 6.541, 7.606], [4.32, 10.167, 5.68], [6.511, 2.308, 11.928], [11.326, 3.711, 9.512], [5.284, 7.149, 2.611], [6.909, 13.172, 3.215], [2.721, 12.952, 3.373], [11.485, 0.118, 7.563], [6.727, 1.026, 5.617], [0.23, 9.821, 4.899], [14.248, 3.284, 0.508], [13.665, 5.991, 3.418], [8.868, 8.885, 2.409], [6.852, 7.092, 7.073], [8.056, 5.189, 14.942], [0.381, 13.968, 13.577], [10.211, 0.526, 12.185], [4.369, 15.099, 0.13], [7.084, 14.264, 9.118], [3.881, 6.444, 14.19]], "Se": [[9.161, 13.277, 12.042], [8.078, 14.14, 6.621], [2.603, 12.487, 13.124], [3.012, 6.35, 1.615], [4.559, 13.091, 5.23], [5.023, 0.768, 2.479]], "Te": [[8.344, 1.305, 2.962], [13.682, 1.777, 12.524], [11.033, 3.877, 12.422], [8.507, 6.573, 4.88], [0.199, 12.246, 0.992], [9.591, 10.853, 6.943], [1.575, 0.17, 0.755], [5.257, 6.717, 11.11], [5.853, 10.116, 8.212], [5.111, 1.0, 8.242], [13.898, 4.936, 10.068], [4.401, 7.16, 5.623], [12.971, 12.876, 8.094], [6.337, 4.515, 8.185], [9.019, 10.797, 0.269], [14.344, 6.001, 14.998], [0.898, 7.043, 4.813], [2.717, 3.644, 10.737], [6.494, 4.576, 2.869], [1.182, 5.344, 12.923], [1.863, 10.398, 7.135], [6.509, 10.546, 12.337], [12.539, 9.592, 14.866], [6.6, 7.588, 14.938], [1.274, 7.66, 9.963], [9.148, 13.383, 1.361], [14.93, 9.456, 1.178], [7.883, 1.383, 14.252], [8.378, 9.52, 10.608], [7.453, 10.566, 4.239], [14.056, 11.762, 11.746], [10.462, 6.511, 0.495], [11.154, 14.294, 4.785], [2.582, 10.073, 3.067], [4.64, 3.071, 14.409], [1.27, 4.285, 6.972], [10.014, 6.083, 8.836], [11.514, 9.06, 3.615], [0.26, 13.232, 5.387], [8.795, 5.636, 12.091], [1.278, 14.592, 9.91], [4.138, 3.128, 5.252], [8.675, 1.615, 9.991], [2.02, 1.3, 5.664], [12.836, 13.044, 1.83], [4.674, 12.368, 9.309], [13.605, 1.649, 6.563], [10.453, 2.083, 4.607], [8.373, 3.172, 6.622], [10.795, 11.592, 9.392], [1.861, 2.869, 14.222], [12.595, 0.057, 10.541], [5.265, 14.943, 11.707], [3.012, 9.12, 13.917], [4.911, 12.386, 1.232], [12.792, 15.067, 14.616], [12.44, 5.288, 5.922], [12.18, 7.986, 10.959], [11.573, 2.397, 0.981], [10.84, 4.63, 2.611], [15.021, 3.514, 3.219], [13.402, 9.285, 7.227]]}}, "notes_on_the_results": {"why_null": "Values of youngs_modulus_gpa, bulk_modulus_gpa and shear_modulus_gpa that aren't known to be sound are left out."}, "run_times": ["melt and quench on a learned NEP in LAMMPS, and an anneal on PET-MAD-S 1.6, 6 runs (100 atoms): 766 to 1,105 s each on 4 vCPUs (AMD EPYC, Intel Xeon).", "r²SCAN+rVV10 relaxation in our DFT code, 6 runs (100 atoms): 135 to 804 s each on 8 vCPUs (AMD EPYC, Intel Xeon).", "r²SCAN optical spectrum and HSE06 levels in our DFT code, 6 runs (100 atoms): 134 to 193 s each on 16 vCPUs (AMD EPYC)."]}